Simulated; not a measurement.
{"formula": "Y4PtGa3", "space_group": "Pmm2", "property": "plasma frequency and Fermi velocity", "method": {"name": "r²SCAN", "program": "The DFT code and BoltzTraP2 26.3.1", "known_error": "In our tests on 28 metals, its plasma frequencies missed the measured ones by 13% in the median and were mostly too high, most of all in the magnets Fe and FeSn, at 1.7 and 2.6 times the measured."}, "notes": ["BoltzTraP2 interpolated the bands from 480 irreducible k-points. The sums over the Fermi surface are at 300 K, without spin–orbit coupling. The plasma frequency is Drude's, unscreened. All electrons are taken to have one mean free path λ, which isn't calculated. Correlations that make electrons heavier are left out."], "structure": {"cell": {"a": 4.114, "b": 4.17, "c": 10.924}, "sites": [["Y", "1a", 0, 0, 0], ["Y", "1b", 0, 0.5, 0.2901], ["Y", "1c", 0.5, 0, 0.5139], ["Y", "1d", 0.5, 0.5, 0.787], ["Pt", "1a", 0, 0, 0.7277], ["Ga", "1b", 0, 0.5, 0.5683], ["Ga", "1c", 0.5, 0, 0.2205], ["Ga", "1d", 0.5, 0.5, 0.0767]], "relaxed_in": "r²SCAN", "starting_structure": "a calculated one from the Alexandria database"}, "values": {"plasma_frequency_eV": 2.55, "rms_fermi_velocity_1e5_m_per_s": 2.71, "resistivity_times_mean_free_path_1e-16_ohm_m2": 22.5, "lowest_plasma_frequency_eV": 1.34, "highest_plasma_frequency_eV": 3.43, "resistivity_times_mean_free_path_along_best_axis_1e-16_ohm_m2": 13.0, "resistivity_times_mean_free_path_along_worst_axis_1e-16_ohm_m2": 65.5}, "ground_state": {"method": "r²SCAN", "program": "dft", "energy_above_hull_meV_per_atom": 38, "magnetic_order": "none"}, "notes_on_the_results": {"notes": ["The plasma frequency is 3.43 eV along a, 2.45 along b and 1.34 along c, with a root mean square of 2.55. On their own k-mesh, these sums have 0.80 states per eV and atom at the Fermi level.", "The resistivity times λ is 13.0 × 10⁻¹⁶ Ω m² along a, 24.2 along b and 65.5 along c, with a harmonic mean of 22.5."]}, "run_times": {"this_property": ["r²SCAN single point with band energies (8 atoms, 240 k-points, bands at 82 k-points): 39 s on 4 vCPUs (Intel Xeon).", "r²SCAN single point with band energies, 4 runs (8 atoms, 240 k-points): from 14 s (bands at 203 k-points) to 39 s (bands at 320 k-points) on 16 vCPUs, summing to 1.8 min.", "BoltzTraP2, band interpolation and Boltzmann transport, 3 runs (8 atoms, 9 bands): from 3 s (82 irreducible k-points) to 4 s (480 irreducible k-points) on 4 vCPUs (AMD EPYC), summing to 11 s.", "Together these used 32 vCPU-minutes."]}}